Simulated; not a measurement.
{"film": "amorphous Y₂Si₂O₇", "guest": "Os", "method": "Plane-wave PAW DFT in our DFT code, at Γ, in fixed periodic cells with one added atom of the guest. Many starts were proposed by a learned potential, and r²SCAN found every structure here, with a cutoff of 330 eV, coarse grids and a held total spin. Energies are single points at those structures, with a free spin and the program's search for lower electronic states, in r²SCAN, r²SCAN+rVV10 and PBEsol at 570 eV, and in HSE06 and DD-PBE0 at 510 eV. (The cutoffs are smooth, and the program's warnings quote their upper ends, 10% higher.) Another method may prefer another site, spin or path than r²SCAN's. DD-PBE0 is PBE0 with 1/ε∞ of exact exchange, here 0.32. A full shell with a wide gap was tested for a magnetic state only in r²SCAN. There is no spin–orbit coupling, and no thermal or zero-point term. A cell's highest filled and lowest empty Kohn–Sham levels are given where they lie at the guest, shifted for its images, which can put them outside the gap.", "cells": "The film is modelled by 5 periodic cells, with no surface, which were chosen from 8 for a low energy and a wide gap. They were quenched from the melt, with springs to keep hot anions from pairing: 5 by the learned potential NEP89, under 1 GPa, at a median of about 9 K/ps. The learned potential PET-MAD-S 1.6 then annealed each briefly and kept whichever of 210 or more local disturbances lowered it, and r²SCAN+rVV10 relaxed it to zero stress. This record uses 2 of them.", "check_against_measurements": "We found no measured energy of solution or charge level to check these against. Ten ions' bonds in silica, two silicate glasses and As₂Se₃ were a mean of 3.7% from those in X-ray absorption, and mostly too long, which missed our mark of 3%. The measured ions have compensating charges nearby, which these lack, and six are in a glass of another composition.", "known_errors": "Cells scatter by a median 0.14 eV, and in 10 trials another seed's first search moved the stablest energy by a mean of 0.15 eV (each about 6% of a typical one), and at worst by 0.65 eV. In cells four times as large, 9 energies at charge +1 moved by a mean of 0.02 eV (about 1%), 16 at +2 by 0.10 eV (2%), and 10 at higher charges by 0.25 eV (5%), and at worst by 0.53 eV. About a tenth of charged sites have a potential that is centred away from the guest, and can be further off. VASP's r²SCAN, at the same structures, differed from 21 energies of solution by a mean of 0.04 eV (1.5%). A search twice as hard found a site over 0.1 eV lower for 16 of 81 charges, and ended that much higher for 3. Real films have rarer and deeper sites, and other defects, than a few small cells do, and their density may differ.", "film_alone": {"atoms_in_a_cell": {"O": 70, "Si": 20, "Y": 20}, "density_g_per_cm3": 4.04, "r²SCAN_permittivity_at_Γ_as_a_median_of_three_cells": {"static": 10.99, "optical": 3.09}, "gap_at_Γ_eV": {"r²SCAN": 4.9, "r²SCAN+rVV10": 4.79, "PBEsol": 4.26, "HSE06": 6.02, "DD-PBE0": 7.46}}, "definitions": "An energy of solution is that of moving one atom from its own crystal (hcp Os, relaxed in each semilocal method on a dense mesh), or from the vacuum, to the lowest site found in a cell. Any electrons go to or from the middle of that method's gap. A real contact sets another Fermi level, and each eV higher adds the charge × 1 eV, so a negative energy needn't mean that the metal dissolves. A charge is the whole cell's, and needn't be the guest's oxidation state. Its images are corrected by Kumagai and Oba's scheme. Charges from −1 to +4 were tried. A learned potential relaxed over 100 starts in a cell, in its voids and its bonds, and at each charge r²SCAN relaxed the lowest few and some others. In cell 1 r²SCAN also started from low sites found there for Pd, Fe and Mo. In cell 2 r²SCAN also started from low sites found there for Ru, Nb and Hf. The guest replaces no atom, so a slow reaction with the film could end lower. A charge has values only if r²SCAN leaves no loose electron, hole or spin in the film in at least half of the cells, though the film's own bonds may take up or give a pair of electrons. A level under 0 or over the gap lies in a band. Two of the film's atoms count as bonded up to 0.33 Å over their covalent radii's sum, unless both are Si, Ge, B or P and they share two or more N, O or C neighbours. A bond is listed as broken or made only if their distance also changes by over 0.5 Å, and a metal's contacts with metals, Si or Ge aren't listed.", "stablest_charge_at_mid-gap": {"r²SCAN": "+2", "r²SCAN+rVV10": "+2", "PBEsol": "+2", "HSE06": "+2", "DD-PBE0": "+3"}, "its_mean_energy_of_solution_eV": {"from_its_crystal": {"r²SCAN": 3.32, "r²SCAN+rVV10": 3.18, "PBEsol": 3.66}, "from_the_free_atom": {"r²SCAN": -4.77, "r²SCAN+rVV10": -5.38, "PBEsol": -5.8, "HSE06": -4.75, "DD-PBE0": -5.05}}, "references'_moments_μB": {"the_free_atom": 4.0}, "mean_charge_levels_over_the_valence_edge_eV": {"r²SCAN": {"+4/+3": 1.23, "+3/+2": 2.17, "+2/+1": 2.78, "+1/−1": 3.44}, "r²SCAN+rVV10": {"+4/+3": 1.22, "+3/+2": 2.17, "+2/+1": 2.78, "+1/−1": 3.43}, "PBEsol": {"+4/+3": 1.08, "+3/+2": 1.78, "+2/+1": 2.28, "+1/0": 2.9, "0/−1": 3.37}, "HSE06": {"+4/+3": 1.95, "+3/+2": 2.99, "+2/+1": 3.62, "+1/−1": 4.36}, "DD-PBE0": {"+4/+3": 2.69, "+3/+2": 3.86, "+2/+1": 4.53, "+1/−1": 5.23}}, "methods_agree_on": {"the_stablest_charge": false, "the_sign_from_its_crystal": true, "the_sign_from_the_free_atom": true}, "by_charge": {"−1": {"mean_from_its_crystal_eV": {"r²SCAN": 5.65, "r²SCAN+rVV10": 5.64, "PBEsol": 5.81}, "mean_from_the_free_atom_eV": {"r²SCAN": -2.44, "r²SCAN+rVV10": -2.93, "PBEsol": -3.65, "HSE06": -1.44, "DD-PBE0": -1.12}, "r²SCAN_lowest_sites": {"cell 1": {"from_its_crystal_eV": 5.5, "charge_correction_in_that_eV": 0.18, "film's_bonds_changed": {"broken": {"Si–O": 1}}, "neighbours_Å": "O 2.01, O 2.01, Si 2.24", "guest's_Bader_charge_e": -0.62, "cell's_moment_μB": 1.0, "guest's_Hirshfeld_moment_μB": 0.79, "highest_filled_level": {"over_the_film's_valence_edge_eV": 3.01, "share_on_the_guest": 0.57}, "lowest_empty_level": {"over_the_film's_valence_edge_eV": 4.17, "share_on_the_guest": 0.62}, "atoms_within_3.6_Å_of_the_guest_xyz": "O 1.34 -0.90 -1.19; O -1.67 0.91 0.66; Si 0.92 1.53 1.35; Y -1.16 2.38 -0.93; Si 0.79 -2.39 -1.63; O -0.03 -1.48 2.62; Y -1.68 -0.06 2.58; O -0.91 -2.34 -1.80; O 0.45 3.05 0.78; Y 3.20 0.28 -0.25; O 0.42 1.39 2.92; O 2.52 1.60 1.42; O 2.29 1.52 -1.88; O -2.05 1.14 -2.63"}, "cell 2": {"from_its_crystal_eV": 5.8, "charge_correction_in_that_eV": 0.15, "film's_bonds_changed": {"broken": {"Y–O": 10, "Si–O": 2}, "made": {"Y–O": 10}}, "neighbours_Å": "O 1.96, O 2.13, Si 2.16, O 2.46, O 2.67, Y 3.04", "guest's_Bader_charge_e": -0.31, "cell's_moment_μB": 1.0, "guest's_Hirshfeld_moment_μB": 0.86, "highest_filled_level": {"over_the_film's_valence_edge_eV": 2.2, "share_on_the_guest": 0.62}, "lowest_empty_level": {"over_the_film's_valence_edge_eV": 3.65, "share_on_the_guest": 0.7}, "atoms_within_3.6_Å_of_the_guest_xyz": "O -1.20 -0.82 1.32; O 0.48 1.01 -1.81; Si 1.94 -0.49 0.80; O -1.07 -1.51 -1.63; O -2.56 0.68 -0.35; O -0.82 2.76 -0.31; Si 0.44 2.60 -1.40; Si 0.21 -2.56 -1.61; Y 1.19 2.22 1.71; O 1.54 -1.81 -2.20; Si -2.35 2.23 -0.59; O 0.51 -3.25 -0.17; O 2.74 0.61 1.75; Y -0.29 -2.66 2.02; O 1.76 2.82 -0.48; Y -3.06 -1.52 -0.21; O 2.70 -1.85 1.21"}}}, "0": {"mean_from_its_crystal_eV": {"r²SCAN": 4.66, "r²SCAN+rVV10": 4.6, "PBEsol": 4.57}, "mean_from_the_free_atom_eV": {"r²SCAN": -3.42, "r²SCAN+rVV10": -3.96, "PBEsol": -4.89, "HSE06": -2.72, "DD-PBE0": -2.46}, "r²SCAN_lowest_sites": {"cell 1": {"from_its_crystal_eV": 4.23, "film's_bonds_changed": {"broken": {"Y–O": 33}, "made": {"Y–O": 28}}, "neighbours_Å": "O 1.99, O 2.11, O 2.15, O 2.20, Y 2.71, Y 2.82", "guest's_Bader_charge_e": 0.18, "cell's_moment_μB": 0, "highest_filled_level": {"over_the_film's_valence_edge_eV": 3.13, "share_on_the_guest": 0.59}, "atoms_within_3.6_Å_of_the_guest_xyz": "O -1.09 0.65 1.52; O 1.72 0.52 1.12; O -1.90 -0.76 -0.66; O 1.40 -0.12 -1.69; Y 2.29 -1.43 -0.05; Y -0.70 -0.78 -2.61; Y -1.00 -2.67 0.10; Y 1.13 2.05 -2.08; O -0.37 3.09 -0.70; Y -3.07 0.47 0.75; Si 2.32 2.01 0.97; O -0.96 1.40 -2.82; O 1.13 -3.36 0.49"}, "cell 2": {"from_its_crystal_eV": 5.1, "film's_bonds_changed": {"broken": {"Y–O": 22, "Si–O": 1}, "made": {"Y–O": 20, "Si–O": 2}}, "neighbours_Å": "O 2.06, O 2.11, O 2.12, O 2.26, Y 2.58", "guest's_Bader_charge_e": 0.31, "cell's_moment_μB": 0, "highest_filled_level": {"over_the_film's_valence_edge_eV": 2.55, "share_on_the_guest": 0.67}, "atoms_within_3.6_Å_of_the_guest_xyz": "O -1.43 -0.21 1.47; O -0.33 0.08 -2.08; O 0.95 0.37 1.86; O 2.12 0.37 -0.69; Y 0.29 -2.57 0.05; Si -2.56 -0.26 0.28; O 2.22 -1.83 1.21; Si 1.72 -0.93 2.46; Si 0.15 -1.24 -2.90; Y -1.98 1.57 -2.15; O -0.88 3.12 -1.05; Si 2.58 1.75 -1.41; O 1.58 2.90 -0.92; O -3.23 1.20 -0.18; O -3.08 -1.18 -1.06; O -0.43 -2.62 -2.29; O -1.30 2.77 1.89"}}}, "+1": {"mean_from_its_crystal_eV": {"r²SCAN": 3.65, "r²SCAN+rVV10": 3.56, "PBEsol": 3.81}, "mean_from_the_free_atom_eV": {"r²SCAN": -4.43, "r²SCAN+rVV10": -5.0, "PBEsol": -5.66, "HSE06": -4.13, "DD-PBE0": -4.12}, "r²SCAN_lowest_sites": {"cell 1": {"from_its_crystal_eV": 3.38, "charge_correction_in_that_eV": -0.02, "film's_bonds_changed": {"broken": {"Y–O": 32}, "made": {"Y–O": 28}}, "neighbours_Å": "O 1.94, O 2.06, O 2.07, O 2.13, Y 2.73", "guest's_Bader_charge_e": 0.58, "cell's_moment_μB": 1.0, "guest's_Hirshfeld_moment_μB": 0.75, "highest_filled_level": {"over_the_film's_valence_edge_eV": 2.77, "share_on_the_guest": 0.65}, "lowest_empty_level": {"over_the_film's_valence_edge_eV": 3.69, "share_on_the_guest": 0.58}, "atoms_within_3.6_Å_of_the_guest_xyz": "O -1.10 0.55 1.50; O 1.70 0.49 1.07; O -1.79 -0.72 -0.76; O 1.29 -0.18 -1.69; Y 2.29 -1.49 -0.05; Y -1.07 -2.74 0.02; Y -0.72 -0.82 -2.90; Y 1.08 2.04 -2.12; Si 2.28 2.00 0.93; Y -3.11 0.43 0.70; O -0.40 3.10 -0.76; O -1.03 1.36 -2.82; O -0.21 -2.90 -2.00; O 1.04 -3.38 0.46"}, "cell 2": {"from_its_crystal_eV": 3.93, "charge_correction_in_that_eV": 0.15, "film's_bonds_changed": {"broken": {"Y–O": 20, "Si–O": 1}, "made": {"Y–O": 20, "Si–O": 2}}, "neighbours_Å": "O 2.02, O 2.05, O 2.07, O 2.10, Y 2.61", "guest's_Bader_charge_e": 0.76, "cell's_moment_μB": 1.0, "guest's_Hirshfeld_moment_μB": 0.85, "highest_filled_level": {"over_the_film's_valence_edge_eV": 2.52, "share_on_the_guest": 0.71}, "lowest_empty_level": {"over_the_film's_valence_edge_eV": 3.78, "share_on_the_guest": 0.7}, "atoms_within_3.6_Å_of_the_guest_xyz": "O -1.74 -0.80 0.65; O 1.96 0.49 -0.40; O -0.76 0.04 -1.92; O 0.47 0.23 2.03; Y -0.17 -2.59 0.23; Si -0.30 -1.29 -2.75; O 1.77 -2.01 1.49; Si 1.27 -1.05 2.69; Si 2.28 1.85 -1.21; O 1.16 2.89 -0.71; Si -3.28 -0.50 0.43; O 1.33 -1.33 -2.85; O -1.31 3.03 -0.89; O -0.89 -2.65 -2.09; Y 3.40 -0.95 0.35; Y -2.43 1.57 -2.08"}}}, "+2": {"mean_from_its_crystal_eV": {"r²SCAN": 3.32, "r²SCAN+rVV10": 3.18, "PBEsol": 3.66}, "mean_from_the_free_atom_eV": {"r²SCAN": -4.77, "r²SCAN+rVV10": -5.38, "PBEsol": -5.8, "HSE06": -4.75, "DD-PBE0": -4.92}, "r²SCAN_lowest_sites": {"cell 1": {"from_its_crystal_eV": 2.95, "charge_correction_in_that_eV": 0.26, "film's_bonds_changed": {"broken": {"Y–O": 30}, "made": {"Y–O": 28}}, "neighbours_Å": "O 1.90, O 2.02, O 2.05, O 2.05, Y 2.81", "guest's_Bader_charge_e": 1.01, "cell's_moment_μB": 2.0, "guest's_Hirshfeld_moment_μB": 1.47, "highest_filled_level": {"over_the_film's_valence_edge_eV": 1.87, "share_on_the_guest": 0.6}, "lowest_empty_level": {"over_the_film's_valence_edge_eV": 3.08, "share_on_the_guest": 0.64}, "atoms_within_3.6_Å_of_the_guest_xyz": "O -1.03 0.49 1.52; O -1.72 -0.74 -0.77; O 1.69 0.46 1.07; O 1.20 -0.19 -1.65; Y 2.36 -1.52 -0.01; Y -1.12 -2.84 -0.03; Si 2.30 1.97 0.95; O -0.34 3.09 -0.77; Y -3.10 0.39 0.73; Y -0.66 -0.82 -3.04; Y 1.16 2.08 -2.17; O -0.98 1.34 -2.77; O -0.17 -2.83 -2.01; O 1.00 -3.34 0.48"}, "cell 2": {"from_its_crystal_eV": 3.68, "charge_correction_in_that_eV": 0.61, "film's_bonds_changed": {"broken": {"Y–O": 20, "Si–O": 1}, "made": {"Y–O": 19, "Si–O": 2}}, "neighbours_Å": "O 1.96, O 2.00, O 2.06, O 2.07, Y 2.80", "guest's_Bader_charge_e": 1.2, "cell's_moment_μB": 2.0, "guest's_Hirshfeld_moment_μB": 1.63, "highest_filled_level": {"over_the_film's_valence_edge_eV": 1.35, "share_on_the_guest": 0.72}, "lowest_empty_level": {"over_the_film's_valence_edge_eV": 2.69, "share_on_the_guest": 0.73}, "atoms_within_3.6_Å_of_the_guest_xyz": "O -1.67 -0.86 0.55; O 1.93 0.35 -0.42; O -0.74 -0.03 -1.92; O 0.47 0.17 2.01; Y -0.16 -2.79 0.19; O 1.72 -2.01 1.29; O 1.18 2.75 -0.75; Si -0.27 -1.37 -2.77; Si 1.29 -1.13 2.59; Si 2.30 1.72 -1.25; O -1.29 2.89 -0.94; Si -3.24 -0.58 0.36; O 1.35 -1.42 -2.86; O -0.86 -2.71 -2.08; O -1.69 2.49 1.98"}}}, "+3": {"mean_from_its_crystal_eV": {"r²SCAN": 3.6, "r²SCAN+rVV10": 3.41, "PBEsol": 4.01}, "mean_from_the_free_atom_eV": {"r²SCAN": -4.49, "r²SCAN+rVV10": -5.15, "PBEsol": -5.45, "HSE06": -4.73, "DD-PBE0": -5.05}, "r²SCAN_lowest_sites": {"cell 1": {"from_its_crystal_eV": 3.47, "charge_correction_in_that_eV": 0.9, "film's_bonds_changed": {"broken": {"Y–O": 30}, "made": {"Y–O": 28}}, "neighbours_Å": "O 1.88, O 1.93, O 2.00, O 2.00", "guest's_Bader_charge_e": 1.42, "cell's_moment_μB": 3.0, "guest's_Hirshfeld_moment_μB": 2.09, "highest_filled_level": {"over_the_film's_valence_edge_eV": 0.75, "share_on_the_guest": 0.51}, "lowest_empty_level": {"over_the_film's_valence_edge_eV": 2.21, "share_on_the_guest": 0.6}, "atoms_within_3.6_Å_of_the_guest_xyz": "O -1.01 0.57 1.48; O -1.62 -0.80 -0.66; O 1.18 -0.23 -1.59; O 1.69 0.39 1.00; Y 2.51 -1.62 0.02; O -0.22 3.01 -0.80; Y -1.06 -2.98 -0.09; Si 2.40 1.88 0.92; O -0.88 1.27 -2.79; Y -3.13 0.36 0.80; Y 1.27 2.04 -2.26; Y -0.49 -0.85 -3.21; O -0.09 -2.82 -2.06; O 1.05 -3.35 0.46; O -2.82 2.23 -0.17"}, "cell 2": {"from_its_crystal_eV": 3.73, "charge_correction_in_that_eV": 0.6, "film's_bonds_changed": {"broken": {"Y–O": 29, "Si–O": 1}, "made": {"Y–O": 22, "Si–O": 2}}, "neighbours_Å": "O 1.92, O 2.05, O 2.05, O 2.09, O 2.39", "guest's_Bader_charge_e": 1.64, "cell's_moment_μB": 3.0, "guest's_Hirshfeld_moment_μB": 2.25, "highest_filled_level": {"over_the_film's_valence_edge_eV": 1.19, "share_on_the_guest": 0.73}, "lowest_empty_level": {"over_the_film's_valence_edge_eV": 2.7, "share_on_the_guest": 0.65}, "atoms_within_3.6_Å_of_the_guest_xyz": "O -0.09 1.85 -0.48; O 1.61 -0.35 -1.23; O -1.66 0.36 1.16; O 0.69 -1.30 1.48; O -1.21 -1.61 -1.29; O 0.31 1.75 2.18; Si 0.34 2.75 0.84; Si -1.32 0.87 2.69; Si 3.11 0.17 -0.72; O 3.07 0.25 0.88; O -2.01 1.23 -2.30; Y -3.23 0.80 -0.50; Si 0.84 -1.07 3.11; Y -1.19 -0.65 -3.30"}}}, "+4": {"mean_from_its_crystal_eV": {"r²SCAN": 4.81, "r²SCAN+rVV10": 4.58, "PBEsol": 5.07}, "mean_from_the_free_atom_eV": {"r²SCAN": -3.27, "r²SCAN+rVV10": -3.98, "PBEsol": -4.4, "HSE06": -3.67, "DD-PBE0": -4.01}, "r²SCAN_lowest_sites": {"cell 1": {"from_its_crystal_eV": 4.69, "charge_correction_in_that_eV": 2.05, "film's_bonds_changed": {"broken": {"Y–O": 10, "Si–O": 1}, "made": {"Y–O": 5, "Si–O": 1}}, "neighbours_Å": "O 1.85, O 1.88, O 2.06, O 2.08, O 2.09", "guest's_Bader_charge_e": 1.9, "cell's_moment_μB": 2.0, "guest's_Hirshfeld_moment_μB": 1.39, "highest_filled_level": {"over_the_film's_valence_edge_eV": 0.24, "share_on_the_guest": 0.69}, "lowest_empty_level": {"over_the_film's_valence_edge_eV": 1.75, "share_on_the_guest": 0.61}, "atoms_within_3.6_Å_of_the_guest_xyz": "O -0.65 -0.70 1.58; O 1.78 0.42 -0.44; O -0.22 2.04 0.24; O 0.84 -1.88 -0.29; O -0.35 0.57 -1.98; Si -1.73 2.65 0.03; O -2.84 1.59 0.51; O 2.46 0.26 2.22; Si 0.45 -2.95 -1.49; Y 3.01 -1.38 0.73; Y 2.26 -0.52 -2.48; Y 2.04 2.66 -0.65; Si -1.12 1.85 -2.69; Y -1.62 -3.03 0.92; O 0.58 -2.08 -2.85"}, "cell 2": {"from_its_crystal_eV": 4.94, "charge_correction_in_that_eV": 1.47, "film's_bonds_changed": {"broken": {"Y–O": 28, "Si–O": 1}, "made": {"Y–O": 21, "Si–O": 2}}, "neighbours_Å": "O 1.83, O 1.98, O 2.04, O 2.05, O 2.09", "guest's_Bader_charge_e": 2.0, "cell's_moment_μB": 2.0, "guest's_Hirshfeld_moment_μB": 1.41, "highest_filled_level": {"over_the_film's_valence_edge_eV": 0.01, "share_on_the_guest": 0.67}, "lowest_empty_level": {"over_the_film's_valence_edge_eV": 1.5, "share_on_the_guest": 0.64}, "atoms_within_3.6_Å_of_the_guest_xyz": "O 0.27 1.78 -0.31; O 0.66 -1.19 1.43; O -1.60 0.50 1.17; O 1.64 -0.34 -1.18; O -1.03 -1.53 -0.99; O 0.39 1.81 2.29; Si 0.47 2.83 0.99; O -1.87 1.24 -2.12; Si -1.27 0.95 2.74; O 3.04 0.35 0.94; Si 3.13 0.25 -0.66; Si 0.85 -1.01 3.10; Y -1.13 -0.64 -3.19; Y -3.32 0.95 -0.41; Si -2.41 -2.40 -0.73"}}}}, "doubts": ["Some of these results are doubtful; see the notes after them."], "notes_on_the_results": {"doubts": ["At charge 0 in cell 2, the film ends 0.08 eV lower in r²SCAN once the guest is taken out again, and that gain isn't counted.", "At charge +1 in cell 2, the film ends 0.08 eV lower in r²SCAN once the guest is taken out again, and that gain isn't counted.", "At charge +2 in cell 2, the film ends 0.08 eV lower in r²SCAN once the guest is taken out again, and that gain isn't counted."]}, "run_times": ["the guest's starting places, by geometry alone, 2 runs: 15 to 16 s each on 4 vCPUs (AMD EPYC 9755).", "relaxations with a learned potential, and not DFT, 24 runs (111 atoms): 4 to 26 s each on one shared H100.", "relaxations at each charge, in r²SCAN at the searches' cutoff, in our DFT code, 2 runs (111 atoms): 405 to 430 s each on one H100.", "relaxations at each charge, in r²SCAN at the searches' cutoff, in our DFT code, 14 runs (111 atoms): 888 to 3,660 s each on 4 vCPUs (AMD EPYC 9755).", "relaxations of the film with the guest taken out, in r²SCAN at the searches' cutoff, in our DFT code, 7 runs (110 atoms): 217 to 1,063 s each on 4 vCPUs (AMD EPYC 9755).", "single points in r²SCAN, with the search for lower states, in our DFT code, 7 runs (110 atoms): 100 to 545 s each on 8 vCPUs (AMD EPYC 9755).", "single points in r²SCAN, then r²SCAN+rVV10, then PBEsol, with the search for lower states, in our DFT code, 14 runs (110 to 111 atoms): 135 to 598 s each on 8 vCPUs (AMD EPYC 9755, Intel Xeon).", "single points in HSE06, then DD-PBE0, with the search for lower states, in our DFT code, 2 runs (110 atoms): 15 to 20 s each on one H200.", "single points in HSE06, then DD-PBE0, with the search for lower states, in our DFT code, 12 runs (111 atoms): 32 to 78 s each on one H100.", "the free atom in r²SCAN, in our DFT code (1 atoms): 30 s on 8 vCPUs (AMD EPYC).", "the free atom in r²SCAN+rVV10, in our DFT code (1 atoms): 38 s on 8 vCPUs (AMD EPYC).", "the free atom in PBEsol, in our DFT code (1 atoms): 22 s on 8 vCPUs (AMD EPYC).", "the free atom in HSE06, in our DFT code (1 atoms): 49 s on 8 vCPUs (AMD EPYC).", "the free atom in DD-PBE0, in our DFT code (1 atoms): 75 s on 8 vCPUs (AMD EPYC 9755).", "the guest's own crystal, relaxed in r²SCAN, in our DFT code (2 atoms): 19 s on 8 vCPUs (AMD EPYC).", "the guest's own crystal, relaxed in r²SCAN+rVV10, in our DFT code (2 atoms): 22 s on 8 vCPUs (AMD EPYC).", "the guest's own crystal, relaxed in PBEsol, in our DFT code (2 atoms): 13 s on 8 vCPUs (AMD EPYC)."]}